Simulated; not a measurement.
{"formula": "MgFe2Al9", "space_group": "P6/mmm", "property": "plasma frequency and Fermi velocity", "method": {"name": "r²SCAN", "program": "The DFT code and BoltzTraP2 26.3.1", "known_error": "In our tests on 28 metals, its plasma frequencies missed the measured ones by 13% in the median and were mostly too high, most of all in the magnets Fe and FeSn, at 1.7 and 2.6 times the measured."}, "notes": ["BoltzTraP2 interpolated the bands from 1700 irreducible k-points. The sums over the Fermi surface are at 300 K, without spin–orbit coupling, averaged over magnetic domains. The plasma frequency is Drude's, unscreened. All electrons are taken to have one mean free path λ, which isn't calculated. Correlations that make electrons heavier are left out.", "These are the figures of the magnetic order that is given, and can change much with that order.", "The remaining notes are on the crystal's structure and ground state.", "r²SCAN puts the magnetic metals Cr, Fe and Co too low in energy beside many of their compounds, so one that has been made can seem unstable, most of all where that element is among its competing phases.", "r²SCAN can give a metal moments that are too large, or that the real one lacks, and can choose the wrong order."], "structure": {"cell": {"a": 8.236, "c": 3.268}, "sites": [["Mg", "1a", 0, 0, 0], ["Fe", "2c", "1/3", "2/3", 0], ["Al", "3f", 0.5, 0, 0], ["Al", "6m", 0.1987, 0.3974, 0.5]], "relaxed_in": "r²SCAN", "starting_structure": "a guess, made by putting other elements into another crystal's structure, and relaxing or resizing it with learned potentials"}, "values": {"plasma_frequency_eV": 2.99, "rms_fermi_velocity_1e5_m_per_s": 4.24, "resistivity_times_mean_free_path_1e-16_ohm_m2": 26.1, "lowest_plasma_frequency_eV": 2.35, "highest_plasma_frequency_eV": 3.97, "resistivity_times_mean_free_path_along_best_axis_1e-16_ohm_m2": 15.7, "resistivity_times_mean_free_path_along_worst_axis_1e-16_ohm_m2": 38.9}, "ground_state": {"method": "r²SCAN", "program": "dft", "energy_above_hull_meV_per_atom": 60, "magnetic_order": "antiferromagnetic"}, "notes_on_the_results": {"notes": ["The plasma frequency is 2.35 eV in the ab plane and 3.97 along c, with a root mean square of 2.99. On their own k-mesh, these sums have 0.30 states per eV and atom at the Fermi level.", "The resistivity times λ is 38.9 × 10⁻¹⁶ Ω m² in the ab plane and 15.7 along c, with a harmonic mean of 26.1."]}, "run_times": {"this_property": ["r²SCAN single point with band energies, 13 runs (24 atoms, 288 k-points, spin-polarised): from 31 s (bands at 48 k-points) to 78 s (bands at 425 k-points) on 16 vCPUs (AMD EPYC), summing to 12 min.", "BoltzTraP2, band interpolation and Boltzmann transport, 5 runs (24 atoms, 16 bands): from 5 s (48 irreducible k-points) to 26 s (1,700 irreducible k-points) on 4 vCPUs (AMD EPYC), summing to 50 s.", "Together these used 3.1 vCPU-hours."]}}